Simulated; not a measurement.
{"formula": "CrV2O5", "space_group": "Cc", "property": "effective masses", "method": {"name": "r²SCAN+U without spin–orbit coupling or phonons, as the bare bands' conductivity masses, averaged over each edge's carriers at 300 K", "program": "The DFT code and BoltzTraP2 26.3.1"}, "notes": ["A carrier's mass is the harmonic mean over directions.", "The distance to the next band is the least at one k-point, among the states within 0.1 eV of the edge.", "A density-of-states mass is that of one band with both spins which would hold as many carriers.", "The moments are held in their order, which a real crystal may have lost at 300 K. Another order, even of nearly the same energy, can halve or double a heavy mass.", "These masses can depend strongly on the U, and with the same U two codes differed by a quarter in one of our tests. Real carriers in such a crystal may hop as small polarons, which are left out.", "Coordinates of k are in the reciprocal axes of the conventional cell.", "The remaining notes are on the crystal's structure and ground state.", "In our tests on oxides, the gap in r²SCAN with a U missed measured ones by 0.5 eV on average, and was about as often too wide as too narrow.", "r²SCAN+U can choose the wrong magnetic order, or give one to a crystal that really has none.", "With a U, an order of the d orbitals can distort a crystal far more than it really does."], "caution": "Some of these results are doubtful; see the notes after them.", "structure": {"cell": {"a": 10.005, "b": 5.05, "c": 6.926, "beta": 111.8}, "sites": [["Cr", "4a", 0, 0.0058, 0], ["V", "4a", 0.1311, 0.4931, 0.7244], ["V", "4a", 0.3659, 0.0012, 0.7731], ["O", "4a", 0.0001, 0.1999, 0.7453], ["O", "4a", 0.0776, 0.3398, 0.4437], ["O", "4a", 0.1855, 0.1605, 0.1575], ["O", "4a", 0.302, 0.3584, 0.8359], ["O", "4a", 0.4195, 0.1576, 0.5533]], "relaxed_in": "r²SCAN+U (U = 1 eV on Cr and 1 eV on V)", "starting_structure": "a calculated one from the Open Quantum Materials Database"}, "values": {"electron_mass_mₑ": 5.6, "electron_masses_by_direction_mₑ": {"normal to the bc plane": 3.5, "along c": 5.5, "along b": 15}, "electron_density_of_states_mass_mₑ": 6.6, "effective_density_of_conduction_states_at_300_K_per_cm3": 4.3e+20, "conduction_bottom_at": "near k = (0, 0.43, 0)", "distance_to_the_next_conduction_band_of_its_spin_eV": 0.0, "distance_to_the_conduction_bottom_of_the_other_spin_eV": 0.89, "hole_mass_mₑ": 7.7, "hole_masses_by_direction_mₑ": {"along b": 6.0, "at 2° from a": 7.3, "at 2° from the normal to the ab plane": 12}, "hole_density_of_states_mass_mₑ": 7.5, "effective_density_of_valence_states_at_300_K_per_cm3": 5.1e+20, "valence_top_at": "near k = (0, 0.43, 0)", "distance_to_the_next_valence_band_of_its_spin_eV": 0.0, "distance_to_the_valence_top_of_the_other_spin_eV": 2.39}, "ground_state": {"method": "r²SCAN+U", "program": "dft", "energy_above_hull_meV_per_atom": 0, "magnetic_order": "ferromagnetic"}, "notes_on_the_results": {"notes": ["The gap of these bands, 0.58 eV, is well under HSE06's, 1.82, but HSE06 can overstate the gaps of such compounds, so either may be the nearer.", "The real crystal may be a metal, without these band edges.", "The remaining notes are on the crystal's structure and ground state.", "The crystal's relaxation began in space group C2/c with 16 atoms in the primitive cell, and didn't keep that symmetry."], "on_the_method": {"known_error": "We have no test on magnets or on bands as narrow as its electrons' and holes', whose masses depend strongly on the functional and the U, and whose real carriers often hop as small polarons."}}, "run_times": {"this_property": ["r²SCAN+U single point with band energies, 6 runs (16 atoms, 288 k-points, spin-polarised): from 23 s (bands at 1 k-point) to 78 s (bands at 320 k-points) on 16 vCPUs (AMD EPYC), summing to 5.0 min.", "BoltzTraP2, band interpolation and Boltzmann transport (16 atoms, 8 bands, 440 irreducible k-points): 8 s on 4 vCPUs (Intel Xeon).", "Together these used 81 vCPU-minutes."]}}